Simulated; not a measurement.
{"formula": "TaWMo2", "space_group": "Immm", "property": "electric field gradients and quadrupole couplings", "method": {"name": "r²SCAN", "program": "dft", "known_error": "In our tests on 74 crystals, 83 quadrupole couplings of various elements lay typically 10% from the measured ones, and within 25% four times in five, though small ones can be far off."}, "notes": ["The gradients are for atoms at rest. Vzz is the tensor's principal value of largest size. A coupling is the size of eQVzz/h, for the isotope's tabulated quadrupole moment Q (Stone, IAEA, INDC(NDS)-0833, 2021).", "Spin–orbit coupling is left out, which can move the gradients at and beside Ta and W. In our tests it moved some heavy elements' by next to nothing, and Bi's in Bi₂Se₃ by over half.", "We haven't compared a gradient at W with measurement, so the known error doesn't cover it."], "caution": "Some of these results are doubtful; see the notes after them.", "structure": {"cell": {"a": 3.189, "b": 4.522, "c": 8.992}, "sites": [["Ta", "2a", 0, 0, 0], ["W", "2c", 0.5, 0.5, 0], ["Mo", "4j", 0.5, 0, 0.2532]], "relaxed_in": "r²SCAN", "starting_structure": "a calculated one from the Alexandria database"}, "values": {"sites": {"Ta": {"Vzz_1e21_V_per_m2": 4.95, "asymmetry": 0.05, "isotope": "181Ta", "quadrupole_coupling_size_MHz": 380, "highest_NQR_line_MHz": 81.3}, "W": {"Vzz_1e21_V_per_m2": -2.62, "asymmetry": 0.83}, "Mo": {"Vzz_1e21_V_per_m2": -1.09, "asymmetry": 0.81, "Vzz_axis": "along c", "isotope": "95Mo", "quadrupole_coupling_size_MHz": 0.582, "highest_NQR_line_MHz": 0.159}}}, "ground_state": {"method": "r²SCAN", "program": "dft", "energy_above_hull_meV_per_atom": 39, "magnetic_order": "none"}, "notes_on_the_results": {"notes": ["By Löwdin's projections, Mo's d orbitals hold 5.28 electrons, and dxy + dx²−y² − (dxz + dyz)/2 − dz² is −0.07, with z along the axis of Vzz. These counts move charge from anions to cations, so they compare only between sites with like neighbours, and to about 0.03 electron. A positive imbalance makes Vzz more positive, but uneven p orbitals, which aren't counted, often outweigh it.", "At Ta and W, a coarser mesh of k-points may change the gradient by up to a quarter, or by 0.04 × 10²¹ V/m² where it is small.", "Where the asymmetry is near 1, Vzz's sign and axis say little.", "The remaining notes are on the crystal's structure and ground state.", "Another structure of this formula, one from OQMD in space group Fm-3m, lies 37 meV per atom below the crystal."]}, "run_times": {"this_property": ["r²SCAN single point with electric field gradients, 2 runs (4 atoms): 16 s (6,561 k-points) and 31 s (16,000 k-points) on 16 vCPUs (Intel Xeon).", "r²SCAN single point (4 atoms, 3,456 k-points): 18 s on 4 vCPUs (AMD EPYC).", "Together these used 14 vCPU-minutes."]}}